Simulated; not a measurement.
{"compound": "Co(C8H15N2O)2", "formula": "C16H30CoN4O2", "g_per_mol": 369.4, "ligands_with_charges_guessed_from_their_bond_lengths": {"C8H15N2O": "CC([O-])=C(C)N=NC(C)(C)C, bound by 1 N and 1 O"}, "crystal": "The start is a measured structure (at 100 K, Lakmal C. Kalutarage et al., 2013, doi:10.1021/ic400337m; COD 4334727). As it's used here, it's in P2_12_12 and is made of molecules, with 6 C16H30CoN4O2 in a primitive cell.", "method": "Plane-wave PAW DFT in VASP 6.6.1, at 520 eV, without spin–orbit coupling. rev-vdW-DF2 relaxed the crystal, with its cell and in its starting symmetry unless a mode at Γ proved clearly unstable, and the free molecule. r²SCAN-D4, r²SCAN+rVV10 and, in all but the dearest crystals, PBE0-D4 are single points on those structures. The compound is taken to stay this crystal and to evaporate whole: melting, other crystal forms, the loss of a ligand and decomposition weren't calculated, so a value doesn't show that it can be sublimed. Each molecule is in a cube that keeps it over 9 Å from its images, with a dipole correction. The crystal's k-mesh is 2×2×1 for its energies, in a primitive cell of 8.0×11.1×30.9 Å, and repeats over at least 10.5 Å for its relaxation. PBE0's exact exchange is cut off at 7 Å in both phases. No larger or smaller molecule was tried in the vapour. Its vibrations weren't calculated, so it has no vapour pressure, and the crystal's stability is untested.", "known_errors": ["In a check against measurements, rev-vdW-DF2 met our marks for enthalpies and temperatures, but missed our mark for changes between like compounds. They're mostly halides, carbonyls, cyclopentadienyls and β-diketonates, with no amide or alkoxide. Some vibrations, single points and gases' shapes were redone after its first scores.", "On 69 measured crystals the enthalpy's mean error was 13% in rev-vdW-DF2, 13% in r²SCAN-D4, 19% in r²SCAN+rVV10 and 11% in PBE0-D4, with biases of +8%, +3%, +17% and +3%. Part of that is the measurements', as two of one compound differ by 13% on average, in the 39 that have several. In rev-vdW-DF2 the change between 92 like pairs was off by 14 kJ/mol (81% of its mean size), with the right sign in 40 of the 53 changes of 10 kJ/mol or more.", "On 29, the kelvins at which a measured pressure is reached were off by 8%, 12%, 8% and 12%, in that order of methods, and the pressures by a mean 1.0, 1.6, 1.0 and 1.7 powers of ten. For the 16 metal-organics, hypothetical packings included, log10 of the calculated pressure over the measured one averaged +1.2, +1.9, +0.1 and +2.4, and 9 M(acac)3's entropies of sublimation were 12 to 20% too high, which r²SCAN+rVV10's high enthalpies offset.", "Hypothetical packings were off by 24% in 25 enthalpies and 15% in 6 temperatures, in rev-vdW-DF2. The worst temperature, ZrBr4's, was off by -44%.", "A second DFT program, our DFT code, repeated 44 early crystals' static energies on the same structures. It differed by a mean 1.5% in r²SCAN+rVV10, but was always lower in rev-vdW-DF2: by 4 to 7% for compounds with carbon, and by up to 18% for halides.", "In small crystals, 680 eV (six tested) or finer grids (five) moved the static energies by 0.6% at most. Another 3 Å on the least vacuum and the mesh's least repeat (eleven) moved them by up to 0.3%, or 2% in SbI3. A larger cell for the vibrations moved six crystals' entropies by up to 1.6%, and their lowest optical modes by up to 7%, but in 39 whose first cell had forces of over 0.04 eV/Å it moved the entropy by up to 6%, and in 17 of those a low mode by 10 to 58%. ", "For a random 30 early molecules of over 35 atoms, a longer search of the gas's shapes, from another seed, gained at most 0.6 kJ/mol (0.3% of the static energy). "], "spin": {"net_unpaired_electrons": "3", "about": "The lowest that was found in r²SCAN, for the molecule in its starting shape. It's held in both phases, with the crystal's molecules parallel.", "others_in_kJ_per_mol_above_it": {"1": 64, "5": 210}}, "sublimation": [{"change": "Co(C8H15N2O)2, crystal → Co(C8H15N2O)2, gas", "static_energy_kJ_per_mol": {"rev-vdW-DF2": 130.5, "r²SCAN-D4": 116.2, "r²SCAN+rVV10": 136.3, "PBE0-D4": 107.5, "range": "28.8 kJ/mol, 23% of their mean size"}, "enthalpy_at_298_K_kJ_per_mol_guessed_as_2RT_less": {"rev-vdW-DF2": 125.5, "r²SCAN-D4": 111.2, "r²SCAN+rVV10": 131.4, "PBE0-D4": 102.5, "range": "28.9 kJ/mol, 25% of their mean size"}}], "parts_of_the_first_static_energy_kJ_per_mol": {"parting_the_rigid_molecules_in_rev-vdW-DF2": 140.3, "their_relaxing_in_the_gas_in_rev-vdW-DF2": -9.8, "the_D4_term_of_r²SCAN-D4": 80.0, "the_D4_term_of_PBE0-D4": 129.2}, "in_rev-vdW-DF2": {"mean_bonds_Å": {"measured": {"Co–O": 1.92, "Co–N": 1.946}, "relaxed_crystal": {"Co–O": 1.913, "Co–N": 1.91}, "gas": {"Co–O": 1.909, "Co–N": 1.91}}, "crystal": {"density_g_per_cm3": 1.332, "short_contacts_between_molecules_Å": {"H···H": 2.02, "C···H": 2.73, "N···H": 2.74, "Co···C": 3.85}, "space_group": "P2_12_12", "hall_symbol": "P 2 2ab", "cell_Å_and_degrees": [8.045, 30.929, 11.102, 90.0, 90.0, 90.0], "fractional_sites": "Co 0.5439 0.8278 0.2899; Co 0.0000 0.0000 0.6841; O 0.3558 0.8480 0.3801; O 0.7087 0.8043 0.3953; O 0.8324 0.9735 0.5874; N 0.5037 0.9161 0.2253; N 0.5741 0.7389 0.2255; N 0.5964 0.8820 0.2173; N 0.4940 0.7747 0.2090; N 0.0009 0.9115 0.7528; N 0.0713 0.9488 0.7651; C 0.3640 0.9191 0.2927; C 0.7076 0.7347 0.2988; C 0.2965 0.8867 0.3690; C 0.7685 0.7658 0.3819; C 0.2854 0.9634 0.2911; C 0.7855 0.6901 0.2958; C 0.1490 0.8973 0.4471; C 0.9060 0.7534 0.4670; C 0.7010 0.8882 0.0085; C 0.8726 0.8533 0.1711; C 0.8260 0.9335 0.1734; C 0.3084 0.8120 0.0682; C 0.1960 0.7614 0.2265; C 0.3489 0.7323 0.0463; C 0.7497 0.8896 0.1421; C 0.3373 0.7696 0.1362; C 0.8680 0.9038 0.6809; C 0.7914 0.9332 0.6001; C 0.8057 0.8577 0.6858; C 0.6557 0.9174 0.5179; C 0.2477 0.9927 0.8969; C 0.3716 0.9377 0.7557; C 0.2150 0.9138 0.9406; C 0.2263 0.9478 0.8410; H 0.3627 0.9850 0.2360; H 0.2754 0.9777 0.3821; H 0.1588 0.9632 0.2527; H 0.7025 0.6680 0.2469; H 0.8063 0.6769 0.3868; H 0.9072 0.6902 0.2493; H 0.1016 0.8677 0.4896; H 0.0490 0.9129 0.3950; H 0.1842 0.9205 0.5185; H 0.9532 0.7824 0.5130; H 0.0086 0.7370 0.4203; H 0.8597 0.7304 0.5351; H 0.6092 0.9137 0.9893; H 0.6466 0.8567 0.9847; H 0.8110 0.8936 0.9510; H 0.9131 0.8546 0.2658; H 0.9829 0.8563 0.1129; H 0.8174 0.8212 0.1545; H 0.7461 0.9600 0.1426; H 0.9484 0.9367 0.1298; H 0.8427 0.9369 0.2715; H 0.2973 0.8398 0.1299; H 0.1929 0.8098 0.0152; H 0.4114 0.8185 0.0052; H 0.2210 0.7315 0.2773; H 0.0764 0.7577 0.1792; H 0.1845 0.7884 0.2904; H 0.2347 0.7316 0.9915; H 0.3643 0.7010 0.0913; H 0.4551 0.7370 0.9851; H 0.8941 0.8379 0.7374; H 0.7915 0.8433 0.5955; H 0.6829 0.8554 0.7304; H 0.5976 0.9451 0.4724; H 0.5606 0.8989 0.5670; H 0.7068 0.8953 0.4490; H 0.3621 0.9934 0.9515; H 0.1424 0.0007 0.9562; H 0.2580 0.0182 0.8276; H 0.3530 0.9057 0.7141; H 0.4902 0.9373 0.8054; H 0.3803 0.9623 0.6838; H 0.1017 0.9187 0.9945; H 0.3231 0.9168 0.0011; H 0.2114 0.8809 0.9038"}, "gas": {"Co(C8H15N2O)2": {"search": "The learned potential OrbMol-v2 relaxed 24 shaken starts, with any groups turned, and no other isomer tried. DFT relaxed the shape that it has in the crystal's start, and the potential's lowest. They ended within 0.3 kJ/mol.", "ligand_atoms_at_bonding_distance": "Co has 2 N and 2 O", "dipole_D_in_r²SCAN": 0.28, "structure_Å": "Co 0.211 -0.149 0.404; O 2.065 -0.567 0.585; O -0.678 -0.415 2.072; N 0.731 -2.157 -1.537; N -0.996 2.345 1.029; N -0.172 -1.436 -0.955; N -0.209 1.706 0.226; C 2.045 -2.147 -1.225; C -1.574 1.813 2.128; C 2.669 -1.404 -0.191; C -1.394 0.500 2.634; C 2.881 -3.079 -2.073; C -2.459 2.780 2.881; C 4.146 -1.577 0.060; C -2.066 0.104 3.924; C -1.575 -1.294 -2.987; C -2.542 -0.854 -0.709; C -1.878 -3.187 -1.345; C 1.029 3.789 -0.283; C -0.893 3.042 -1.740; C 1.268 1.756 -1.732; C -1.549 -1.699 -1.508; C 0.298 2.585 -0.888; H 2.233 -3.555 -2.820; H 3.358 -3.875 -1.477; H 3.688 -2.548 -2.607; H -2.485 3.733 2.338; H -2.092 2.978 3.902; H -3.494 2.411 2.976; H 4.444 -0.952 0.910; H 4.733 -1.288 -0.827; H 4.395 -2.629 0.275; H -1.791 -0.927 4.173; H -3.163 0.175 3.836; H -1.771 0.771 4.750; H -1.347 -0.222 -3.102; H -2.572 -1.481 -3.416; H -0.830 -1.873 -3.553; H -2.546 -1.147 0.352; H -3.556 -0.998 -1.110; H -2.301 0.220 -0.774; H -1.164 -3.802 -1.909; H -2.895 -3.392 -1.713; H -1.827 -3.476 -0.283; H 1.863 3.451 0.352; H 0.341 4.385 0.333; H 1.436 4.426 -1.083; H -1.411 2.176 -2.182; H -0.548 3.691 -2.560; H -1.610 3.601 -1.122; H 2.136 1.437 -1.136; H 1.632 2.361 -2.576; H 0.777 0.860 -2.144"}}}, "run_times": ["r²SCAN single point on a molecule, to choose its spin, in VASP, 3 runs (53 atoms): 178 to 404 s each on 16 vCPUs (AMD EPYC, Intel Xeon).", "rev-vdW-DF2 relaxation of a crystal and its cell in VASP (318 atoms): 8,484 s on 32 vCPUs (AMD EPYC).", "single points on a crystal, up to r²SCAN+rVV10, in VASP (318 atoms): 2,581 s on 32 vCPUs (AMD EPYC).", "single points on a crystal, up to PBE0, in VASP (318 atoms): 48,198 s on 32 vCPUs (Intel Xeon).", "rev-vdW-DF2 single point on a molecule in its crystal's shape, in VASP, 2 runs (53 atoms): 1,072 to 2,127 s each on 16 vCPUs (AMD EPYC).", "a search of a molecule's shapes, with the learned potential OrbMol-v2 (53 atoms): 150 s on 8 vCPUs (AMD EPYC).", "rev-vdW-DF2 relaxation of a molecule in VASP, 2 runs (53 atoms): 1,463 to 2,542 s each on 16 vCPUs (AMD EPYC).", "single points on a molecule, up to r²SCAN+rVV10, in VASP (53 atoms): 2,079 s on 16 vCPUs (Intel Xeon).", "single points on a molecule, up to PBE0, in VASP (53 atoms): 1,959 s on 16 vCPUs (AMD EPYC)."]}